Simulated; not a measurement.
{"what": "One Ar atom of 50 eV hits bare Mo(110), along the normal, as an ion from a plasma would", "aimed_at": "a point 0.1 Å from the middle of the widest gap between the top atoms", "series": "Other records change one of the energy, the projectile, the angle, the aim and the surface.", "method": "Born–Oppenheimer dynamics on r²SCAN forces from plane-wave PAW DFT in VASP, at a cutoff of 400 eV, with the PAW files Mo_sv_GW and Ar_GW, the Γ point, Gaussian smearing of 0.2 eV and no dipole correction. Our script moved the atoms by velocity Verlet, with a varying time step. The slab was relaxed in r²SCAN, to forces of 0.03 eV/Å, and starts at rest, with no thermal or zero-point motion. The Ar arrives as a neutral atom with 50 eV far from the surface, and stands for an ion that has been neutralised on its way in. The atoms at the slab's back are on weak springs, with friction and a mass of at least 16 daltons, so that they take up the shock as a deep solid would. Atoms over 5.4 Å to the side of the first contact have a weaker friction, which takes up what would have spread sideways, unless the projectile has touched them or they're off their sites. Spin-polarised states are tried as atoms come loose, but only for H and for those with two or more unpaired electrons when free, and not always for fast ones, which can be taken out from 1 Å beyond a bond's length. If a trial's state is lower, and the atom or group that gains the moment is loose, that gets the difference back as motion, having been pulled back by too high a state. Otherwise the difference is lost. Whatever comes clear of the slab is taken out of the cell, and its energy is corrected for the rest of its way by calculating it and the slab apart. The run ends 60 fs after the last atom had 1 eV or was on its way out, or at a limit of time or steps. It goes on for up to 510 fs after the hardest collision while a halogen, or a projectile heavier than He, is driven in and most of the energy is potential, since it may then rebound. This one first stopped at 484 fs, and was continued in case a displaced atom had been slow only at its turning point. If a bond has changed, an atom other than H is over 2 Å from its place, or the slab has gained or lost an atom, it's then relaxed with its back held, which is a sudden quench.", "surface": "The slab was cut from the bulk crystal, with 5 atomic layers. The lowest 2 are held at the bulk's places. For this impact it was repeated sideways, to 2.17 times the area. The cell is Mo₁₃₀, over 182 Å², and 8.8 Å thick. Here only 26 atoms count as its back, and the rest are free.", "known_errors": "This is one trajectory, and no yield or mean. The first collision changes smoothly with the aim and the energy, but what leaves and what damage stays can change wholly with a shift of a few tenths of an Å, as a real surface's vibrations would bring. The surface is undamaged, where one under a plasma is soon disordered. The electrons stay in their ground state, so an ion's neutralisation energy and any heating of the electrons are left out. Along the part of its path that lies no more than 1 Å outside the slab, Lindhard and Scharff's formula puts the projectile's loss to them at 2.5 eV (5% of its energy), which is only a rough guide for so slow an atom. The usual cells' sizes and frictions were tested with the learned potential NEP89 and a ZBL repulsion, on 780 impacts of Ar at 25 to 75 eV on 13 surfaces, against cells of about 800 to 1,500 atoms, which for the amorphous ones were wider but no deeper. The projectile's fate was the same in 97%, and the energy that it kept differed by a mean 0.4% of the impact's. Where either cell lost an atom off its top, both lost as many in about 70%. The counts of broken bonds differed by 28% of their mean. In r²SCAN this method passed our check against measured scattering and trapping of noble gases on Pt and W, which doesn't test damage or sputtering. For Xe of 4 to 14 eV on Pt(111), the 89 of 96 trajectories that left at the measured angles lost a mean 47% of their energy, against 53% measured at 800 K (Rettner, Barker and Bethune, Phys. Rev. Lett. 67, 2183 (1991), read off a later replot). Their mean error was 11% of the loss, and 34% of its larger changes, of which 94% had the right sign. That met the mark that we had set beforehand. Of He atoms of 8, 15 and 25 eV on W(100), in a narrower cell of 64 atoms with the c(2×2) reconstruction, 0 of 32, 4 of 32, 9 of 32 weren't reflected, which a thin slab and a short run overstate, against 1%, 6%, 20% measured (van Gorkum and Kornelsen, Radiat. Eff. 52, 25 (1980)). That met the mark that we had set beforehand.", "depths": "Depths count down from the host's top, which is the highest atom of its own elements in the slab at rest, outside any loose molecule, and are negative above that. Bonds are judged by distance.", "first_atoms_near_the_line_of_flight_in_r²SCAN": [{"atom": "Mo", "depth_Å": 0.0, "off_the_line_by_Å": 1.56, "bonded_to": "10 Mo", "its_shortest_bond_Å": 2.64, "Bader_charge_e": -0.06}, {"atom": "Mo", "depth_Å": 0.0, "off_the_line_by_Å": 1.72, "bonded_to": "10 Mo", "its_shortest_bond_Å": 2.64, "Bader_charge_e": -0.06}, {"atom": "Mo", "depth_Å": 0.0, "off_the_line_by_Å": 1.75, "bonded_to": "10 Mo", "its_shortest_bond_Å": 2.64, "Bader_charge_e": -0.06}, {"atom": "Mo", "depth_Å": 2.12, "off_the_line_by_Å": 0.51, "bonded_to": "14 Mo", "its_shortest_bond_Å": 2.64, "Bader_charge_e": 0.06}], "outcome_in_r²SCAN": "The Ar is reflected, and keeps 3.00 eV (6.0% of its energy). Nothing else leaves within 550 fs. Once relaxed, atoms of the slab that have moved by over 1 Å: 1 Mo (it began level with the host's top). The furthest move is 5.10 Å. Bonds between its remaining atoms that are broken: 9 Mo–Mo. New ones: 3 Mo–Mo (2.39 to 2.75 Å).", "the_trajectory_in_r²SCAN": {"fs": 550, "steps": 157, "the_projectile's_greatest_depth_Å": 0.93, "its_closest_approaches_Å": {"Mo": 1.47}, "what_came_clear": [{"what": "Ar", "through": "the top", "clear_after_fs": 216, "kinetic_energy_far_away_eV": 3.0, "degrees_from_the_normal": 23, "turned_by_degrees": 157, "cost_of_the_rest_of_its_way_when_taken_out_eV": 0.05}], "greatest_kinetic_energy_of_one_of_the_slab's_atoms_eV": {"Mo": {"in_the_trajectory": 19.11, "from_a_head-on_collision_of_two_free_atoms": 41.51}}, "where_the_energy_is_at_the_end_eV": {"the_motion_of_all_that_left": 3.0, "the_motion_of_all_that_stayed": 9.68, "potential_energy": 16.02, "taken_up_by_friction": 21.69, "lost_by_the_total's_error": -0.39}, "some_steps": {"columns": ["fs", "the projectile's depth, Å", "its kinetic energy, eV", "its nearest atom, Å", "the slab's kinetic energy, eV", "the potential energy, eV"], "rows": [[0.8, -3.92, 50.03, "Mo 4.22", 0.0, -0.03], [5.0, -3.27, 49.98, "Mo 3.62", 0.0, 0.04], [9.2, -2.62, 49.6, "Mo 3.05", 0.0, 0.4], [13.4, -1.97, 48.4, "Mo 2.51", 0.0, 1.58], [17.7, -1.32, 44.45, "Mo 2.05", 0.04, 5.47], [22.4, -0.68, 33.79, "Mo 1.74", 0.67, 15.55], [27.9, -0.05, 24.07, "Mo 1.73", 4.76, 21.17], [34.1, 0.59, 17.5, "Mo 1.64", 11.12, 21.23], [38.5, 0.89, 3.46, "Mo 1.47", 18.32, 28.4], [66.8, 0.31, 1.48, "Mo 2.20", 23.07, 25.67], [123.9, -1.4, 2.84, "Mo 2.82", 11.53, 34.52], [158.3, -2.59, 3.04, "Mo 3.34", 9.53, 32.99], [209.0, -4.39, 3.06, "Mo 4.50", 14.45, 25.1], [249.9, null, null, null, 12.46, 24.4], [549.7, null, null, null, 9.67, 16.02]]}}, "the_hardest_collision": {"about": "The step with the greatest force on the projectile, before anything had left. Its potential energy counts from the slab at rest and the projectile far away, and is a single point in each method on r²SCAN's structures. ", "fs": 38.5, "depth_Å": 0.89, "nearest_atom": "Mo", "distance_Å": 1.47, "r²SCAN_force_eV_per_Å": 71.4, "the_projectile's_kinetic_energy_eV": 3.46, "potential_energy_eV": {"r²SCAN": 28.39, "r²SCAN+rVV10": 28.13, "PBEsol": 26.75, "RPBE": 29.39}, "the_methods'_spread": "2.64 eV, which is 5% of the impact's energy"}, "afterwards": {"about": "The slab was relaxed in r²SCAN to forces of 0.06 eV/Å, which can leave a few tenths of an eV of strain. The lasting energy is that of this slab, and of each atom or group that was taken out, relaxed and at rest, over the untouched slab's and the free projectile's. The other methods' are single points on r²SCAN's structures. One k-point couples the damage to its periodic images, so each method's value includes +0.48 eV, by which a shifted 2×2 mesh changes r²SCAN's on the same structures.", "lasting_energy_eV (negative is downhill)": {"r²SCAN": 2.97, "r²SCAN+rVV10": 3.06, "PBEsol": 3.05, "RPBE": 2.77}, "methods_on_its_sign": "they agree", "starting_places_with_no_like_atom_within_1_Å": "1 Mo", "the_furthest_moves_of_over_1_Å": ["Mo from 0.64 -1.60 0.00 to 3.97 -5.01 1.83"]}, "starting_structure": {"about": "36 atoms at and beneath the first contact, relaxed in r²SCAN. All places are in Cartesian Å, with x and y from the aim, and z from the host's top. The line of flight crosses x = y = 0 at z = 0.00.", "cell": [[8.532, -10.725, 0.0], [13.745, 4.022, 0.0], [0.0, 0.0, 22.8]], "atoms": ["Mo 1.12 1.08 0.00", "Mo 0.64 -1.60 0.00", "Mo -1.73 -0.26 0.00", "Mo -1.25 2.42 0.00", "Mo 3.49 -0.26 0.00", "Mo -2.20 -2.94 0.00", "Mo 1.59 3.76 0.00", "Mo 3.01 -2.94 0.00", "Mo -4.10 1.08 0.00", "Mo 0.17 -4.28 0.00", "Mo 3.96 2.42 0.00", "Mo -4.57 -1.60 0.00", "Mo -0.78 5.11 0.00", "Mo -3.62 3.76 0.00", "Mo -0.31 0.41 -2.12", "Mo 2.06 -0.93 -2.12", "Mo -0.78 -2.27 -2.12", "Mo 2.54 1.75 -2.12", "Mo 0.17 3.09 -2.12", "Mo -2.68 1.75 -2.12", "Mo -3.15 -0.93 -2.12", "Mo 1.59 -3.61 -2.12", "Mo 4.91 0.41 -2.12", "Mo -2.20 4.43 -2.12", "Mo 4.43 -2.27 -2.12", "Mo -1.25 -4.95 -2.12", "Mo -3.62 -3.61 -2.12", "Mo 3.01 4.43 -2.12", "Mo -5.52 0.41 -2.12", "Mo 1.12 1.08 -4.37", "Mo 0.64 -1.60 -4.37", "Mo -1.73 -0.26 -4.37", "Mo -1.25 2.42 -4.37", "Mo 3.49 -0.26 -4.37", "Mo -2.20 -2.94 -4.37", "Mo 1.59 3.76 -4.37"]}, "run_times": ["r²SCAN relaxation in VASP, 2 runs (130 atoms): 4,029 to 4,378 s each on 32 vCPUs (AMD EPYC).", "single points of a free atom or molecule in VASP, in several spin states (r²SCAN) (1 atoms): 32 s on 16 vCPUs (AMD EPYC).", "a leg of a r²SCAN trajectory in VASP, 5 runs (131 atoms): 5,645 to 12,360 s each on 32 vCPUs (AMD EPYC, Intel Xeon).", "r²SCAN relaxation in VASP, after an impact, 2 runs (130 atoms): 9,227 to 10,523 s each on 32 vCPUs (AMD EPYC).", "single points in VASP (r²SCAN, r²SCAN+rVV10, PBEsol, RPBE), 3 runs (130 to 131 atoms): 2,279 to 3,071 s each on 32 vCPUs (AMD EPYC).", "single points of a free atom or molecule in VASP, in several spin states (r²SCAN, r²SCAN+rVV10, PBEsol, RPBE) (1 atoms): 54 s on 16 vCPUs (AMD EPYC).", "single point in VASP (r²SCAN), 2 runs (130 atoms): 3,543 to 3,817 s each on 32 vCPUs (Intel Xeon).", "r²SCAN single point in VASP, with Bader's charges by critic2 (130 atoms): 1,314 s on 32 vCPUs (AMD EPYC)."]}